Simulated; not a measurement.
{"formula": "FeCuAl2", "space_group": "Fm-3m", "property": "relaxed structure and formation energy", "method": {"name": "r²SCAN", "program": "dft", "known_error": "On magnetic metals in our tests, it missed measured formation enthalpies by 0.08 eV per atom and volumes by 2% on average. Its competing phases and elements may have used any of our builds. Put on one zero, their energies agreed within 0.13 meV per atom in nine of ten, but about one magnetic run in fifty ended in another state."}, "notes": ["A learned potential took the relaxation's first steps, and DFT finished it. No distortion of lower symmetry was looked for, except any that an order of spins or orbitals brings, so the crystal may be unstable against one.", "The hull is built from a list of measured and predicted phases of these elements, in the same method. Most of those were relaxed by a learned potential and then loosely by DFT, which in a few left the potential's cell as it was.", "In our tests the cohesive energies of 22 transition metals missed by 0.4 eV per atom on average, and a compound carries its elements' errors in proportion.", "The states at the Fermi level are averaged over about 0.1 eV.", "The formation energy is relative to ferromagnetic bcc Fe, fcc Cu and fcc Al.", "r²SCAN puts the magnetic metals Cr, Fe and Co too low in energy beside many of their compounds, so one that has been made can seem unstable, most of all where that element is among its competing phases. In our tests, the formation energies of CoSb, Co₂P, Zr₂Co, HfCo₂, FeGe, FeSi and Cr₃Si lay about 0.1 to 0.2 eV per atom above measured ones, but those of Pt's alloys with Cr or Fe (CrPt₃, FePt, FePt₃ and Fe₃Pt) lay about as far below.", "r²SCAN can give a metal moments that are too large, or that the real one lacks, and can choose the wrong order."], "caution": "Some of these results are doubtful; see the notes after them.", "values": {"formation_energy_eV_per_atom": -0.23, "energy_above_hull_meV_per_atom": 24, "cohesive_energy_eV_per_atom": 4.17, "band_gap_eV": 0.0, "states_at_fermi_level_per_eV_per_atom": 0.32, "unenhanced_sommerfeld_coefficient_mJ_per_K2_per_mol_of_atoms": 0.76, "density_g_per_cm3": 5.72, "volume_Å3_per_atom": 12.58, "magnetic_order": "antiferromagnetic", "kind_of_order_is_decided_in_this_method": true, "net_moment_μB_per_formula_unit": 0.0, "dimensions_of_bonding": 3, "is_polar": false, "nearest_neighbours_Å": {"Cu–Al": 2.54, "Fe–Al": 2.54}, "neighbours": {"Fe": "8 Al at 2.54 Å and 6 Cu at 2.93 Å", "Cu": "8 Al at 2.54 Å and 6 Fe at 2.93 Å", "Al": "4 Fe at 2.54 Å, 4 Cu at 2.54 Å and 6 Al at 2.93 Å"}, "lowest_mixture_of_other_formulas": [{"formula": "FeCu2Al4", "space_group": "R-3m", "share_of_atoms": 0.707, "formation_energy_eV_per_atom": -0.259, "structure_is_by_analogy": true}, {"formula": "Fe2Al", "space_group": "P-3m1", "share_of_atoms": 0.223, "formation_energy_eV_per_atom": -0.227, "structure_is_from": "Alexandria"}, {"formula": "Cu9Al4", "space_group": "P-43m", "share_of_atoms": 0.069, "formation_energy_eV_per_atom": -0.23, "structure_is_from": "the Materials Project"}], "energy_above_that_mixture_meV_per_atom": 20}, "structure": {"cell": {"a": 5.86}, "sites": [["Fe", "4a", 0, 0, 0], ["Cu", "4b", 0.5, 0.5, 0.5], ["Al", "8c", 0.25, 0.25, 0.25]], "relaxed_in": "r²SCAN", "before_relaxation": {"source": "a calculated one from the Alexandria database", "space_group": "Fm-3m", "cell": {"a": 5.843}, "sites": [["Fe", "4a", 0, 0, 0], ["Cu", "4b", 0.5, 0.5, 0.5], ["Al", "8c", 0.25, 0.25, 0.25]]}}, "notes_on_the_results": {"notes": ["The crystal lies 24 meV per atom above another structure of this formula, one from Alexandria in space group P4/mmm. That structure has a formation energy of −0.254 eV per atom and 12.4 Å³ per atom, and is listed with 4 atoms in its primitive cell. On its own mesh of k-points, that structure's gap is zero in r²SCAN.", "In its magnetic order, a distortion strains the crystal by up to 0.4%, which is averaged out in the structure that is given."]}, "run_times": {"relaxation_and_ground_state": ["The learned potential PET-OMat, first guess at the structure, which DFT may not use (4 atoms): 9 s on 4 vCPUs (AMD EPYC).", "r²SCAN single point, 11 runs: from 5 s (4 atoms, 1,024 k-points, light settings) to 14 s (8 atoms, 512 k-points, spin-polarised, light settings) on 4 vCPUs (AMD EPYC), summing to 1.7 min.", "r²SCAN single point (16 atoms, 256 k-points, spin-polarised, light settings): 9 s on 16 vCPUs (AMD EPYC).", "r²SCAN relaxation (4 atoms, 9×9×9 k-mesh, spin-polarised, 5 steps): 8 s on 4 vCPUs (AMD EPYC).", "r²SCAN relaxation, 2 runs (spin-polarised, 5 steps): 9 s (4 atoms, 16×16×16 k-mesh) and 11 s (8 atoms, 864 k-points) on 16 vCPUs (AMD EPYC).", "r²SCAN single point with band energies (8 atoms, 864 k-points, bands at 207 k-points, spin-polarised): 13 s on 16 vCPUs (AMD EPYC).", "Together these used 19 vCPU-minutes."]}}